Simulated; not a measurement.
{"formula": "TlMnF4·H2O", "space_group": "C2/c", "property": "relaxed structure and formation energy", "method": {"name": "r²SCAN+U (U = 1.7 eV on Mn)", "program": "our DFT code", "known_error": "On oxides and halides with a U in our tests, it missed measured formation enthalpies by 0.03 eV per atom and volumes by 1% on average. Its competing phases and elements may have used any of our builds. Put on one zero, their energies agreed within 0.13 meV per atom in nine of ten, but about one magnetic run in fifty ended in another state."}, "notes": ["A learned potential took the relaxation's first steps, and DFT finished it. No distortion of lower symmetry was looked for, except any that an order of spins or orbitals brings, so the crystal may be unstable against one.", "The values with spin–orbit coupling rest on a further run, with no atom moved and the spins started along c. All the others leave it out. In our tests on six compounds, our DFT code and VASP differed by 0.01 eV per atom on average in the coupling's effect on the formation energy.", "The hull is built from a list of measured and predicted phases of these elements, in the same method. Most of those were relaxed by a learned potential and then loosely by DFT, which in a few left the potential's cell as it was.", "The energies of the metals with a U, and of O₂, F₂ and Cl₂, each have a shift that is fitted to measured formation enthalpies.", "In our tests on fluorides of Cr and Co, the method favoured the metal's higher valence by about 0.2 eV per metal atom, which bears on the energy above the hull.", "The formation energy leaves out zero-point energy, which matters with so much hydrogen.", "A label such as Mn1 counts that element's sites, in the structure's order.", "Our list of phases has no other structure of this formula, so none was compared.", "In our tests on five chlorides and bromides, the gap in r²SCAN with a U was up to 1.5 eV too narrow. We have tested no fluoride, whose gap may be several eV too narrow.", "r²SCAN+U can choose the wrong magnetic order, or give one to a crystal that really has none."], "caution": "Some of these results are doubtful; see the notes after them.", "values": {"formation_energy_eV_per_atom": -2.08, "energy_above_hull_meV_per_atom": 0, "band_gap_eV": 1.91, "gap_is_direct": false, "least_direct_gap_eV": 1.94, "density_g_per_cm3": 5.16, "volume_Å3_per_atom": 12.64, "magnetic_order": "ferrimagnetic", "kind_of_order_is_decided_in_this_method": true, "net_moment_μB_per_formula_unit": 0.0, "formation_energy_with_spin_orbit_eV_per_atom": -2.058, "band_gap_with_spin_orbit_eV": 1.9, "dimensions_of_bonding": 3, "is_polar": false, "nearest_neighbours_Å": {"O–H": 0.98, "H–F": 1.7, "Mn–F": 1.82, "Tl–F": 2.71}, "neighbours": {"Tl": "10 F at 2.71 to 3.30 Å [1 more F at 3.43 Å]", "Mn1": "4 F (2 at 1.82 and 2 at 1.94 Å) and 2 O at 2.17 Å [MnF₄O₂ octahedron]", "Mn2": "6 F (4 at 1.85 and 2 at 2.16 Å) [MnF₆ octahedron, uneven bonds]", "O": "2 H at 0.98 Å (106° apart) and 1 Mn at 2.17 Å", "H1": "1 O at 0.98 Å, facing 1 F at 1.70 Å (O–H···F 170°)", "H2": "1 O at 0.98 Å, facing 1 F at 1.81 Å (O–H···F 159°)", "F1": "1 H at 1.70 Å (bonded to another atom), 1 Mn at 1.85 Å and 2 Tl at 2.97 and 2.98 Å", "F2": "1 H at 1.81 Å (bonded to another atom), 1 Mn at 1.85 Å and 3 Tl (1 at 2.89, 1 at 2.96 and 1 at 3.21 Å)", "F3": "2 Mn at 1.94 and 2.16 Å (137° apart) and 2 Tl at 3.10 and 3.20 Å", "F4": "1 Mn at 1.82 Å and 2 Tl at 2.71 and 2.76 Å"}, "shortest_distances_of_other_pairs_Å": {"Tl–O": 3.56, "Tl–Mn": 3.67, "Mn–Mn": 3.81, "Tl–Tl": 3.99}, "lowest_mixture_of_other_formulas": [{"formula": "TlMnF4", "space_group": "C2/c", "share_of_atoms": 0.667, "formation_energy_eV_per_atom": -2.574, "structure_is_from": "the Materials Project"}, {"formula": "H2O", "space_group": "Cmc2_1", "share_of_atoms": 0.333, "formation_energy_eV_per_atom": -1.094, "structure_is_from": "the Materials Project"}], "energy_above_that_mixture_meV_per_atom": 0}, "measured": ["Measured: volume 12.66 Å³/atom (diffraction)."], "structure": {"cell": {"a": 13.626, "b": 6.6, "c": 10.361, "beta": 102.4}, "sites": [["Tl", "8f", 0.0812, 0.2366, 0.4347], ["Mn", "4c", 0.25, 0.25, 0], ["Mn", "4e", 0, 0.744, 0.25], ["O", "8f", 0.2343, 0.3153, 0.2003], ["H", "8f", 0.1794, 0.4103, 0.2006], ["H", "8f", 0.2059, 0.1205, 0.7468], ["F", "8f", 0.0713, 0.4543, 0.6824], ["F", "8f", 0.0746, 0.0586, 0.6873], ["F", "8f", 0.1052, 0.2453, 0.9384], ["F", "8f", 0.2499, 0.4789, 0.4671]], "relaxed_in": "r²SCAN+U (U = 1.7 eV on Mn)", "before_relaxation": {"source": "a calculated one from the Materials Project", "space_group": "C2/c", "cell": {"a": 13.846, "b": 6.728, "c": 10.754, "beta": 103.37}, "sites": [["Tl", "8f", 0.0825, 0.2378, 0.437], ["Mn", "4c", 0.25, 0.25, 0], ["Mn", "4e", 0, 0.7429, 0.25], ["O", "8f", 0.2354, 0.3145, 0.2017], ["H", "8f", 0.1803, 0.4076, 0.2043], ["H", "8f", 0.2045, 0.1209, 0.7473], ["F", "8f", 0.0709, 0.455, 0.6849], ["F", "8f", 0.0735, 0.0596, 0.6887], ["F", "8f", 0.1074, 0.2445, 0.9373], ["F", "8f", 0.2495, 0.4773, 0.4667]]}}, "notes_on_the_results": {"notes": ["Through its 10 F, Tl shares faces with 2 Tl and 2 Mn, edges with 2 Tl and 2 Mn, and corners with 4 Tl and 2 Mn. Through its 2 O and 4 F, Mn1 shares edges with 2 Tl, and corners with 4 Tl and 2 Mn (Mn–F–Mn 137°). Through its 6 F, Mn2 shares faces with 4 Tl, edges with 2 Tl, and corners with 2 Mn (Mn–F–Mn 137°).", "The formation energy is relative to hcp Tl, Mn's fitted energy, O₂'s fitted energy, H₂ molecules and F₂'s fitted energy.", "The relaxed crystal is itself among the listed phases, one from the Materials Project, and the Materials Project or the COD lists a sample in its space group.", "Its opposed Mn moments are equal, as in an antiferromagnet, and it counts as ferrimagnetic only because no symmetry relates their sites.", "Occupations of the d shells' natural orbitals, out of 1 for each spin, with U = 1.7 eV on Mn: Mn1, majority 1.00, 0.99 × 3, 0.35 and minority 0.22, 0.14, 0.08, 0.07, 0.04; Mn2, majority 1.00 × 2, 0.99, 0.98, 0.36 and minority 0.22, 0.12, 0.09, 0.06 × 2.", "The electrons with a U may settle in several states, and this is the lowest that a search found in this cell.", "The band gap is indirect, from Γ to a point near k = (0.33, 0, 0.33). At their nearest, the two edges' k-points lie 0.29 Å⁻¹ apart. Both edges of the gap belong to the spin of the positive moments. The least direct gap within one spin lies at a point near k = (0.22, 0, 0.28). Here k is in the reciprocal axes of the conventional cell."]}, "run_times": {"relaxation_and_ground_state": ["The learned potential PET-OMat, first guess at the structure, which DFT may not use (36 atoms): 17 s on 4 vCPUs (AMD EPYC).", "Our DFT code, r²SCAN+U single point, 17 runs (spin-polarised): from 9 s (36 atoms, 15 k-points, light settings) to 29 s (72 atoms, 12 k-points, light settings) on 16 vCPUs (AMD EPYC), summing to 5.4 min.", "Our DFT code, r²SCAN+U search for the lowest filling of the orbitals, 2 runs (36 atoms, 9 k-points, spin-polarised, light settings): 23 to 59 s each on 4 vCPUs (AMD EPYC).", "Our DFT code, r²SCAN+U relaxation, 7 runs (spin-polarised): from 36 s (36 atoms, 100 k-points, 2 steps) to 2.4 min (72 atoms, 54 k-points, 2 steps) on 16 vCPUs (AMD EPYC), summing to 8.5 min.", "Our DFT code, r²SCAN+U single point with band energies, 3 runs (36 atoms, spin-polarised): from 17 s (18 k-points, bands at 16 k-points) to 52 s (108 k-points, bands at 52 k-points) on 16 vCPUs (AMD EPYC), summing to 1.9 min.", "Our DFT code, r²SCAN+U+SOC single point with band energies (36 atoms, 18 k-points, bands at 16 k-points): 3.4 min on 16 vCPUs (AMD EPYC).", "Together these used 5.2 vCPU-hours."]}}